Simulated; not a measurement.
{"formula": "Sc2GeTe4", "space_group": "C2/m", "property": "phonon spectrum", "method": {"name": "harmonic phonons by finite displacements in r²SCAN+rVV10", "program": "The DFT code for the forces and phonopy 4.13 for the interpolation, with our own scripts for the force constants and sums", "known_error": "In our tests of r²SCAN on insulators without moments, the highest optical frequency at Γ, without any longitudinal shift, was typically 1.3% from the measured one (91 crystals) and the entropy at 298 K 1.2% (62), with nine in ten within about 6 and 4%, but one soft polar mode was 30% too low."}, "notes": ["The force constants are from frozen waves at 6 distinct wavevectors, on a superlattice that is at least 8 Å across.", "The LO–TO splitting is from Born charges and ε∞ found by perturbation theory with r²SCAN.", "The optical frequencies at Γ are without the shift of the longitudinal modes.", "On a superlattice under 10 Å across the displacements may be off by 5% or more, since it has few of the long waves on which they rest.", "The sums over the modes are given whether or not the crystal survives to each temperature, and leave out anharmonicity and thermal expansion.", "An instability between the calculated wavevectors could be missed, as could a weak one to a uniform strain.", "The Debye temperature is that of a Debye spectrum with the same mean frequency, and can lie far from the usual one, which rests on the sound waves.", "The dispersion's lines are in the reciprocal axes of the conventional cell, and run from Γ up to the wave that doubles the primitive cell. A point with * is interpolated, which is least sure for the lowest branches, and can make a real mode imaginary. At ζ = 0 the longitudinal modes have their shift for that direction. On a superlattice under 10 Å across, a low mode with * can be off by half or more, as one was in our test of HfVGe.", "Wavevectors q are in the reciprocal axes of the conventional cell.", "The values leave out spin–orbit coupling.", "The remaining notes are on the crystal's structure and ground state.", "With spin–orbit coupling a gap in r²SCAN+rVV10 is usually too narrow, so it needn't be nearer the real one than the gap without."], "caution": "The crystal's structure or ground state is in some doubt; see the notes after the results.", "structure": {"cell": {"a": 15.418, "b": 4.139, "c": 7.21, "beta": 116.27}, "sites": [["Sc", "4i", 0.2596, 0, 0.2782], ["Ge", "2a", 0, 0, 0], ["Te", "4i", 0.1211, 0, 0.4554], ["Te", "4i", 0.3653, 0, 0.0242]], "relaxed_in": "r²SCAN+rVV10", "starting_structure": "a calculated one from the Alexandria database"}, "values": {"has_imaginary_modes": false, "highest_frequency_cm-1": 259, "optical_frequencies_at_gamma_cm-1": [59, 70, 71, 72, 85, 88, 88, 104, 108, 111, 126, 127, 172, 172, 176, 188, 242, 246], "highest_longitudinal_frequency_at_gamma_cm-1": 259, "frequencies_at_zone_boundary_cm-1": {"q = (1, 0, 1/2)": [26, 28, 61, 67, 68, 68, 74, 77, 93, 100, 102, 111, 112, 125, 136, 169, 173, 195, 207, 230, 238], "q = (0, 0, 1/2)": [36, 47, 48, 49, 59, 66, 77, 78, 90, 96, 103, 105, 113, 123, 126, 171, 173, 202, 203, 238, 246], "q = (1, 0, 0)": [41, 47, 48, 54, 61, 68, 74, 79, 101, 103, 107, 107, 119, 129, 146, 169, 173, 176, 190, 233, 258], "q = (1/2, 1/2, 1/2)": [50, 55, 66, 68, 72, 76, 84, 91, 94, 106, 106, 109, 114, 127, 129, 168, 172, 184, 185, 236, 242], "q = (1/2, 1/2, 0)": [50, 58, 64, 67, 76, 84, 85, 88, 94, 104, 108, 109, 113, 122, 126, 183, 184, 193, 194, 219, 229]}, "dispersion_cm-1": {"(ζ, 0, 0)": {"ζ = 0": [0, 0, 0, 59, 71, 72, 84, 88, 88, 99, 104, 111, 123, 126, 158, 171, 172, 176, 188, 242, 258], "ζ = 1/4*": [13, 16, 20, 58, 71, 72, 85, 88, 89, 92, 105, 114, 121, 127, 156, 171, 172, 176, 188, 241, 258], "ζ = 1/2*": [25, 30, 38, 56, 69, 73, 79, 83, 93, 93, 105, 114, 121, 128, 153, 170, 173, 176, 189, 238, 258], "ζ = 3/4*": [36, 41, 52, 52, 63, 70, 74, 80, 97, 101, 105, 111, 121, 128, 148, 170, 173, 176, 190, 234, 258], "ζ = 1": [41, 47, 48, 54, 61, 68, 74, 79, 101, 103, 107, 107, 119, 129, 146, 169, 173, 176, 190, 233, 258]}, "(0, ζ, 0)": {"ζ = 0": [0, 0, 0, 68, 70, 71, 72, 85, 88, 103, 104, 108, 111, 126, 127, 171, 176, 188, 225, 242, 246], "ζ = 1/4*": [28, 43, 64, 70, 71, 78, 82, 89, 92, 100, 103, 107, 109, 120, 127, 175, 186, 197, 218, 226, 229], "ζ = 1/2*": [54, 61, 63, 67, 74, 81, 82, 93, 98, 98, 105, 111, 113, 120, 129, 183, 184, 192, 196, 222, 226], "ζ = 3/4*": [52, 56, 57, 62, 75, 83, 84, 94, 96, 97, 103, 114, 115, 124, 125, 178, 181, 192, 206, 219, 229], "ζ = 1": [41, 47, 48, 54, 61, 68, 74, 79, 101, 103, 107, 107, 119, 129, 146, 169, 173, 176, 190, 233, 258]}, "(0, 0, ζ)": {"ζ = 0": [0, 0, 0, 59, 71, 72, 80, 88, 88, 91, 104, 109, 111, 126, 130, 171, 172, 188, 217, 242, 254], "ζ = 1/8*": [12, 13, 25, 58, 66, 70, 81, 89, 89, 90, 104, 105, 111, 128, 130, 171, 172, 188, 216, 242, 253], "ζ = 1/4*": [24, 26, 46, 56, 57, 66, 81, 86, 89, 91, 104, 104, 109, 128, 130, 171, 173, 191, 213, 241, 250], "ζ = 3/8*": [33, 38, 49, 55, 61, 61, 79, 81, 89, 94, 103, 105, 111, 126, 127, 171, 173, 196, 209, 239, 247], "ζ = 1/2": [36, 47, 48, 49, 59, 66, 77, 78, 90, 96, 103, 105, 113, 123, 126, 171, 173, 202, 203, 238, 246]}}, "density_of_states": {"bin_width_cm-1": 20, "percent_of_modes": [0, 2, 10, 16, 17, 16, 9, 0, 8, 8, 4, 8, 1]}, "mean_frequency_cm-1": 120, "mean_frequency_by_element_cm-1": {"Sc": 179, "Ge": 89, "Te": 97}, "debye_temperature_of_the_mean_frequency_K": 229, "widest_gap_cm-1": 0, "zero_point_energy_meV_per_atom": 22.2, "vibrational_free_energy_meV_per_atom": {"50 K": 21, "100 K": 15, "200 K": -12, "298 K": -50, "600 K": -212, "1000 K": -486}, "vibrational_entropy_J_per_K_mol_atoms": {"50 K": 6.8, "100 K": 17.7, "200 K": 32.6, "298 K": 42.1, "600 K": 59.2, "1000 K": 71.9}, "isochoric_heat_capacity_J_per_K_mol_atoms": {"50 K": 11.7, "100 K": 19.3, "200 K": 23.2, "298 K": 24.1, "600 K": 24.7, "1000 K": 24.9}, "isochoric_specific_heat_at_298_K_J_per_g_K": 0.251, "mean_on_site_force_constant_N_per_m": {"Sc": 93, "Ge": 40, "Te": 82}, "rms_displacement_along_one_axis_at_298_K_Å": {"Sc": 0.11, "Ge": 0.143, "Te": 0.102}, "rms_displacement_along_one_axis_at_0_K_Å": {"Sc": 0.051, "Ge": 0.055, "Te": 0.04}, "rms_displacement_by_axis_at_298_K_Å": {"Sc": {"a": 0.117, "b": 0.108, "c": 0.105}, "Ge": {"a": 0.148, "b": 0.137, "c": 0.144}, "Te": {"a": 0.106, "b": 0.099, "c": 0.101}}}, "ground_state": {"method": "r²SCAN+rVV10", "program": "dft", "energy_above_hull_meV_per_atom": 52, "magnetic_order": "none"}, "notes_on_the_results": {"notes": ["The zone's boundary is listed only where a wave doubles the cell. The softest mode there has 55% of its kinetic energy on Te, 32% on Ge and 12% on Sc, and moves the atoms mostly along b. Ge moves furthest.", "The spectrum has no gap wider than 6 cm⁻¹.", "The remaining notes are on the crystal's structure and ground state.", "In r²SCAN+rVV10, a gap as narrow as this crystal's is often half the real one, or less."]}, "run_times": {"this_property": ["r²SCAN+rVV10 single point, 65 runs: from 11 s (7 atoms, 288 k-points) to 44 s (14 atoms, 144 k-points) on 16 vCPUs (AMD EPYC), summing to 31 min.", "r²SCAN DFPT permittivity and Born charges with their ground state (7 atoms, 135 k-points, 525-point k-mesh for the density and further k-points of its own for the field's response): 71 s on 16 vCPUs (AMD EPYC).", "phonopy, phonon spectrum and thermal properties from given force constants (7 atoms): 3 s on 4 vCPUs (AMD EPYC).", "phonopy, phonon density of states from given force constants (7 atoms): 3 s on 4 vCPUs (AMD EPYC).", "phonopy, phonon dispersion from given force constants (7 atoms): 2 s on 4 vCPUs (AMD EPYC).", "Together these used 8.7 vCPU-hours."]}}